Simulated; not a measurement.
{"formula": "Tl3BSe3", "space_group": "P2_1/m", "property": "orbital make-up of the electronic states", "method": {"name": "r²SCAN+rVV10, with Löwdin's projections of the states", "program": "our DFT code", "known_error": "In our tests on 61 crystals, our DFT code and VASP agreed within 0.05 eV on a centre and 1 point on a share nine times in ten, but another choice of orbitals often changes a share by 10 to 60% of itself, and typically moves a centre by 0.1 eV, or by 0.3 for an early metal's d and 0.7 for a metal's p."}, "notes": ["Our DFT code projects the states on free atoms' orbitals, made orthogonal by Löwdin's method, and our own script averages over energy, so counts and shares are approximate.", "A shell's centre is the mean energy of the middle 80% of its filled states, over all its element's atoms, and its marks are the means around their 10% and 90% points. Its count includes its share of the bonds, so a formally empty shell has one too.", "Energies are from the valence-band top, and states are counted down to −17 eV. A shell may have gaps between its marks, so its centre is a mean and needn't be a level. Weight in a distant band can pull a mark far out, and the centre too.", "The shares of the highest filled and the lowest empty state are means over any states that are degenerate with them. Those within 0.3 eV can differ, since a flatter band nearby can outweigh that state.", "The rest of the states lies in shells that aren't named, such as most elements' outer s, or in no orbital, as between the atoms.", "These states are calculated without spin–orbit coupling, which would split Se 4p and Tl 6p.", "The remaining notes are on the crystal's structure and ground state.", "Without spin–orbit coupling, a narrow gap in r²SCAN+rVV10 of a compound of Sb, Te, Hg or Tl can be too wide as well as too narrow.", "With spin–orbit coupling a gap in r²SCAN+rVV10 is usually too narrow, so it needn't be nearer the real one than the gap without."], "values": {"filled_shells": {"Tl 6s": {"electrons_per_atom": 1.8, "centre_eV": -4.75, "lower_mark_eV": -6.5, "upper_mark_eV": -1.3}, "Tl 6p": {"electrons_per_atom": 1.0, "centre_eV": null, "lower_mark_eV": null, "upper_mark_eV": -1.0}, "B 2p": {"electrons_per_atom": 2.3, "centre_eV": null, "lower_mark_eV": null, "upper_mark_eV": -2.3}, "Se 4p": {"electrons_per_atom": 4.4, "centre_eV": -2.47, "lower_mark_eV": -6.1, "upper_mark_eV": -0.7}}, "shares_within_0.3_eV_of_the_valence_band_top_percent": {"Se 4p": 70, "Tl 6s": 22, "Tl 6p": 6, "B 2p": 1, "the rest": 1}, "shares_within_0.3_eV_of_the_conduction_band_bottom_percent": {"Tl 6p": 70, "Se 4p": 10, "B 2p": 8, "Tl 6s": 2, "the rest": 10}, "shares_of_the_highest_filled_state_percent": {"Se 4p": 70, "Tl 6s": 26, "Tl 6p": 3, "the rest": 1}, "shares_of_the_lowest_empty_state_percent": {"Tl 6p": 77, "Se 4p": 7, "B 2p": 2, "the rest": 14}}, "structure": {"cell": {"a": 5.546, "b": 10.098, "c": 6.832, "beta": 97.01}, "sites": [["Tl", "2e", 0.1921, 0.25, 0.0201], ["Tl", "4f", 0.2679, 0.5571, 0.6672], ["B", "2e", 0.6071, 0.25, 0.7389], ["Se", "2e", 0.3106, 0.25, 0.5519], ["Se", "4f", 0.2456, 0.5822, 0.1669]], "relaxed_in": "r²SCAN+rVV10", "starting_structure": "a measured one from the Crystallography Open Database"}, "ground_state": {"method": "r²SCAN+rVV10", "program": "our DFT code", "energy_above_hull_meV_per_atom": 0, "magnetic_order": "none"}, "notes_on_the_results": {"notes": ["Part of Tl 6p lies far down, among the s bands, which pull its lower mark down to −12.8 eV, and can pull its centre too, which comes out at −3.98 eV, so neither is given as a value.", "Part of B 2p lies far down, among the s bands, which pull its lower mark down to −12.9 eV, and can pull its centre too, which comes out at −5.93 eV, so neither is given as a value."]}, "run_times": {"this_property": ["Our DFT code, r²SCAN+rVV10 single point with density of states (14 atoms, 60 k-points, 480-point k-mesh for the density of states): 44 s on 16 vCPUs (AMD EPYC)."]}}